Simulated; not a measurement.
{"formula": "CdBeTe2", "space_group": "I-42d", "property": "point defect", "of": {"defect": "Be vacancy"}, "method": {"name": "r²SCAN+rVV10 supercell at one k-point, searched from several starting structures in PBEsol, corrected for its size, and set against HSE06's band edges", "program": "VASP 6.6.1, with our DFT code for the band edges and the permittivity, and pydefect 0.10.1 for the correction"}, "notes": ["Charges from +4 to −2 were calculated, in a supercell of 48 atoms whose images lie 11.4 Å apart. There, at one mean-value k-point, away from Γ, VASP relaxed 35 defect structures with PBEsol, and then, with r²SCAN+rVV10, the best at each charge that the defect held. A relaxation stops, often at its first step in the second functional, once it is predicted to gain under 4 meV more in the first or 8 meV in the second, and that gain is counted. One that runs out of steps may have up to 50 meV left. The size correction (after Kumagai and Oba) uses a static permittivity of 9.6 to 10.0 by axis.", "The remaining notes are on the crystal's structure and ground state.", "The gap in r²SCAN+rVV10 is typically 20 to 30% too narrow, by our tests.", "With spin–orbit coupling a gap in r²SCAN+rVV10 is usually too narrow, so it needn't be nearer the real one than the gap without."], "caution": "Some of these results are doubtful; see the notes after them.", "values": {"host_band_gap_eV": 2.73, "stable_charges": [2, 1, -1, -2], "further_charges_may_be_stable": true, "transition_levels": [{"charges": "+2/+1", "above_valence_band_eV": 0.1, "below_conduction_band_eV": 2.63}, {"charges": "+1/-1", "above_valence_band_eV": 0.19, "below_conduction_band_eV": 2.54}, {"charges": "-1/-2", "above_valence_band_eV": 0.62, "below_conduction_band_eV": 2.11}], "formation_energy_with_fermi_level_at_valence_band_top_eV": {"+3": 2.19, "+2": 1.69, "+1": 1.8, "0": 1.99, "-1": 2.18, "-2": 2.8}, "formation_energy_with_fermi_level_in_mid_gap_eV": 0.06, "growth_for_these_energies": {"favours_the_defect": "most", "chemical_potentials_from_elements_at_0_K_eV": {"Be": -0.92}, "in_equilibrium_with": ["the phases into which the crystal would decompose, in its place", "elemental Te", "solid BeTe from the Materials Project"]}, "opposite_growth": {"chemical_potentials_from_elements_at_0_K_eV": {"Be": 0.0}, "in_equilibrium_with": ["the phases into which the crystal would decompose, in its place", "elemental Be"], "adds_to_formation_energy_eV": 0.92}, "unpaired_electrons": {"+2": 0, "+1": 1, "-1": 1, "-2": 0}}, "structure": {"cell": {"a": 6.141, "c": 11.774}, "sites": [["Cd", "4a", 0, 0, 0], ["Be", "4b", 0, 0, 0.5], ["Te", "8d", 0.3002, 0.25, 0.125]], "relaxed_in": "r²SCAN+rVV10", "starting_structure": "a calculated one from the Alexandria database"}, "ground_state": {"method": "r²SCAN+rVV10", "program": "our DFT code", "energy_above_hull_meV_per_atom": 18, "magnetic_order": "none"}, "notes_on_the_results": {"notes": ["Aligned by the mean electrostatic potential, HSE06's valence-band top lies 0.25 eV below r²SCAN+rVV10's, and its conduction-band bottom 0.19 eV above r²SCAN+rVV10's, whose gap is 2.29 eV with the supercell's settings. These values leave out spin–orbit coupling, which narrows the ground state's gap by 0.26 eV. Unless it is said below, a deep level stays put while those edges move, so its depth changes by that edge's shift.", "The level (+1/−1) takes more than one electron at once, but there the charge 0 lies 0.00 eV higher, so near that a negative U isn't shown. At a charge of +1 and −1 the hole has a wide orbital made of the band's own states, so that hole's energy is counted from the valence-band top, and moves with it from r²SCAN to HSE06.", "At a charge of −2, its 4 nearest Te (at first 2.46 Å away) move about 0.05 Å inwards. At a charge of −1, with one unpaired electron and 40% of the atoms' spin on two Te, its 4 nearest Te (at first 2.46 Å away) move about 0.05 Å inwards. At a charge of +1, with one unpaired electron and 50% of the atoms' spin on two Te, its 4 nearest Te (at first 2.46 Å away) move by up to 0.4 Å inwards, and two Te have formed a bond of 2.85 Å. At a charge of +2, one Te atom nearby moves 1.5 Å towards the site, and then has 2 Te at 2.82 Å and 1 Cd at 2.97 Å.", "These energies put the crystal 18 meV per atom above its competing phases of other formulas, which is within the functional's error, so it is taken as level with them, which narrows the chemical potentials' range or fixes them.", "The following capture's numbers are only for information, and aren't settled, since a carrier has a wide orbital, which so small a cell confines. At a charge of −1 the defect can capture an electron from the conduction-band bottom, which frees 2.11 eV. The atoms then move, by 1.6 amu^½ Å in mass-weighted distance, and give 0.11 eV to phonons, so the emission peaks at 2.00 eV. Of that relaxation, 0.06 eV is the correction for the cell's size, mostly for the ions' polarisation beyond it. The motion and its forces are only those within the cell. They relax too little within the cell for the phonons' energy to be told from noise, but by a classical estimate the band is 0.18 eV wide at half its height at 300 K. As it came, that energy is 34 meV, for a Huang–Rhys factor of 3.2, which is only for information. The two states' parabolas cross 9.3 eV up, which is the classical barrier to capture without light. Any error in HSE06's gap passes into these energies.", "At a charge of 0 or above, the vacancy's holes can bond the anions around it in many ways. So further starting structures brought those anions together, or moved one towards the empty site. The most promising new structures, if any, were also relaxed in r²SCAN+rVV10, and count where it finds them clearly lower. A still lower one isn't ruled out. That near the valence-band top, and at so high a charge, (+2/+1) may not lie in the gap at all, given the error of the correction for the cell's size.", "With the Fermi level at the valence-band top, the formation energy is 2.78 eV at a charge of +4. By these runs that charge is never stable, and in a larger cell the defect may not keep it.", "With the Fermi level less than 1.33 eV below the conduction-band bottom its energy is below zero, so it would form until it had pushed the Fermi level back.", "Only the nearest neighbours are listed, so longer bonds may be left out. HSE06 often makes so wide a gap too narrow, by a few tenths of an eV or, in the widest, by over 2 eV, so levels may lie further from one edge or both than is given, and one just inside the true gap may be missed. The edges' error also passes into the formation energies of charged states, and of those with a shallow or localised carrier."], "on_the_method": {"known_error": "This sort of defect wasn't checked systematically, but donors' levels deeper than 0.1 eV were 0.4 eV from measured ones on average, and anion vacancies' 0.6 eV; formation energies were 0.5 eV off for Schottky and Frenkel pairs, nearly all in halides, and a like calculation of neutral oxygen vacancies was 0.8 eV off."}}, "run_times": {"this_property": ["Our DFT code, r²SCAN single point, 2 runs (8 atoms): 7 s (75 k-points) and 13 s (200 k-points) on 4 vCPUs (AMD EPYC).", "Our DFT code, r²SCAN single point with band energies, 3 runs (8 atoms, 75 k-points): from 10 s (bands at 9 k-points) to 19 s (bands at 49 k-points) on 4 vCPUs (AMD EPYC), summing to 39 s.", "Our DFT code, HSE06 single point with band energies (8 atoms, 75 k-points, bands at 3 k-points): 84 s on 16 vCPUs (AMD EPYC).", "Our DFT code, r²SCAN single point with band energies (8 atoms, 5×5×5 k-mesh, bands at 4 k-points): 8 s on 4 vCPUs (AMD EPYC).", "Our DFT code, r²SCAN DFPT Γ-point phonons, permittivity and Born charges with their ground state (8 atoms, 75 k-points, further k-points of its own for the field's response): 38 s on 16 vCPUs (AMD EPYC).", "pydefect, finite-size charge corrections, 41 runs: 2 to 3 s each on 4 vCPUs, summing to 88 s.", "Its runs, timed or not, include those on the perfect crystal, and any on an element, but not those behind its hull of competing phases."]}}